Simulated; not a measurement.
{"formula": "Na2PdIn8", "space_group": "P4/mmm", "property": "relaxed structure and formation energy", "method": {"name": "r²SCAN", "program": "dft", "known_error": "On alloys and other crystals with few anions or none in our tests, it missed measured formation enthalpies by 0.05 eV per atom and volumes by 1.5% on average. Its competing phases and elements may have used any of our builds. Put on one zero, their energies agreed within 0.13 meV per atom in nine of ten, but about one magnetic run in fifty ended in another state."}, "notes": ["A learned potential took the relaxation's first steps, and DFT finished it. No distortion of lower symmetry was looked for, except any that an order of spins or orbitals brings, so the crystal may be unstable against one.", "The hull is built from a list of measured and predicted phases of these elements, in the same method. Most of those were relaxed by a learned potential and then loosely by DFT, which in a few left the potential's cell as it was.", "In our tests the cohesive energies of 22 transition metals missed by 0.4 eV per atom on average, and a compound carries its elements' errors in proportion.", "The states at the Fermi level are averaged over about 0.1 eV.", "A label such as In1 counts that element's sites, in the structure's order.", "The formation energy is relative to bcc Na, fcc Pd (ferromagnetic in r²SCAN, unlike the real metal; the moments lower that metal by about 10 meV per Pd atom) and tetragonal In.", "Our list of phases has no other structure of this formula, so none was compared."], "structure": {"cell": {"a": 4.663, "c": 12.181}, "sites": [["Na", "2g", 0, 0, 0.3111], ["Pd", "1a", 0, 0, 0], ["In", "2e", 0, 0.5, 0.5], ["In", "2h", 0.5, 0.5, 0.3069], ["In", "4i", 0, 0.5, 0.1259]], "relaxed_in": "r²SCAN", "before_relaxation": {"source": "a calculated one from the Alexandria database", "space_group": "P4/mmm", "cell": {"a": 4.724, "c": 12.302}, "sites": [["Na", "2g", 0, 0, 0.3114], ["Pd", "1a", 0, 0, 0], ["In", "2e", 0, 0.5, 0.5], ["In", "2h", 0.5, 0.5, 0.3112], ["In", "4i", 0, 0.5, 0.1257]]}}, "values": {"formation_energy_eV_per_atom": -0.25, "energy_above_hull_meV_per_atom": 29, "cohesive_energy_eV_per_atom": 2.56, "band_gap_eV": 0.0, "states_at_fermi_level_per_eV_per_atom": 0.34, "unenhanced_sommerfeld_coefficient_mJ_per_K2_per_mol_of_atoms": 0.8, "density_g_per_cm3": 6.71, "volume_Å3_per_atom": 24.08, "magnetic_order": "none", "dimensions_of_bonding": 3, "is_polar": false, "nearest_neighbours_Å": {"Pd–In": 2.79, "In–In": 3.07, "Na–In": 3.24}, "neighbours": {"Na": "12 In (4 at 3.24, 4 at 3.28 and 4 at 3.30 Å)", "Pd": "8 In at 2.79 Å [cube]", "In1": "4 Na at 3.28 Å and 8 In (4 at 3.30 and 4 at 3.31 Å) [cuboctahedron]", "In2": "8 In (4 at 3.21 and 4 at 3.31 Å) and 4 Na at 3.30 Å [cuboctahedron]", "In3": "2 Pd at 2.79 Å, 7 In (1 at 3.07, 2 at 3.21 and 4 at 3.30 Å) and 2 Na at 3.24 Å"}, "shortest_distances_of_other_pairs_Å": {"Na–Pd": 3.79}, "lowest_mixture_of_other_formulas": [{"formula": "Na3In7", "space_group": "R-3m", "share_of_atoms": 0.424, "formation_energy_eV_per_atom": -0.223, "structure_is_by_analogy": true}, {"formula": "Pd3In7", "space_group": "Im-3m", "share_of_atoms": 0.303, "formation_energy_eV_per_atom": -0.458, "structure_is_from": "the Materials Project"}, {"formula": "NaIn4", "space_group": "C2/m", "share_of_atoms": 0.273, "formation_energy_eV_per_atom": -0.167, "structure_is_by_analogy": true}], "energy_above_that_mixture_meV_per_atom": 29}, "notes_on_the_results": {"notes": ["The relaxed crystal is itself among the listed phases, one from Alexandria.", "No moments survive from a start with parallel spins."]}, "run_times": {"relaxation_and_ground_state": ["The learned potential PET-MAD, first guess at the structure, which DFT may not use (11 atoms): 10 s on 4 vCPUs (AMD EPYC).", "r²SCAN single point, 4 runs (11 atoms): from 12 s (128 k-points, light settings) to 26 s (128 k-points, spin-polarised, light settings) on 4 vCPUs (Intel Xeon), summing to 79 s.", "r²SCAN relaxation (11 atoms, 144 k-points, 5 steps): 15 s on 16 vCPUs (Intel Xeon).", "r²SCAN single point with band energies (11 atoms, 196 k-points, bands at 104 k-points): 11 s on 16 vCPUs (Intel Xeon).", "Together these used 13 vCPU-minutes."]}}